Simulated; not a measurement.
{"material": "amorphous Si₆₅Na₂₂Ba₁₃ oxide", "nominal_atomic_percent": {"Ba": 5.12, "Na": 8.66, "O": 60.63, "Si": 25.59}, "how_its_cells_were_made": "The learned potential PET-MAD-S 1.6 cooled 6 melts of about 99 atoms (starting temperature 3700 to 4200 K) at 81 to 93 K/ps, with its pressure corrected to DFT's, to 45% of their starting temperature, and then to 300 K in a few ps. VASP, in r²SCAN+rVV10 without spin, then relaxed each glass's atoms and volume at 0 K. Springs kept the hot anions from pairing. So fast a quench leaves more disorder than a real glass has, and the composition may really crystallise or unmix.", "cell": "Number 1 of 6. One cell's values scatter about the glass's.", "atoms_in_the_cell": {"Ba": 5, "Na": 8, "O": 59, "Si": 25}, "structure": {"method": "A learned potential's quench, last relaxed in r²SCAN+rVV10 by our DFT code.", "cubic_cell_side_angstrom": 11.378, "positions_angstrom": {"Ba": [[0.18, 6.22, 10.14], [4.37, 11.19, 7.0], [7.4, 6.7, 9.61], [4.07, 7.29, 4.2], [5.26, 3.9, 7.05]], "Na": [[0.92, 8.33, 1.53], [0.64, 10.84, 3.32], [3.18, 1.77, 9.76], [6.21, 9.93, 2.02], [10.43, 7.47, 4.92], [2.32, 2.91, 5.26], [3.75, 11.3, 0.79], [5.9, 3.01, 10.96]], "O": [[3.49, 4.66, 1.74], [9.73, 10.91, 5.08], [8.62, 9.1, 1.14], [1.24, 6.12, 1.25], [10.31, 10.81, 0.02], [5.36, 8.61, 6.07], [4.98, 9.48, 0.32], [7.22, 10.44, 5.84], [8.79, 9.11, 9.95], [2.97, 0.61, 4.93], [1.87, 7.29, 6.3], [8.2, 2.57, 9.79], [6.74, 6.02, 4.51], [6.23, 1.78, 8.13], [11.21, 0.73, 6.71], [10.15, 2.93, 5.48], [2.28, 9.28, 7.88], [0.92, 10.23, 9.87], [2.78, 8.56, 10.43], [5.28, 4.71, 9.54], [0.88, 1.17, 10.79], [8.64, 7.3, 3.12], [7.19, 9.12, 8.01], [2.94, 5.56, 10.68], [3.48, 11.0, 9.4], [11.37, 7.73, 8.1], [9.02, 3.95, 3.27], [1.31, 5.02, 7.67], [10.64, 8.97, 3.09], [10.5, 3.04, 11.28], [8.85, 1.76, 7.4], [5.24, 1.9, 4.78], [1.5, 3.06, 1.14], [7.71, 0.96, 4.09], [7.19, 5.46, 1.98], [9.15, 5.02, 10.23], [8.08, 9.84, 3.43], [3.61, 7.28, 1.18], [4.74, 0.08, 2.86], [3.24, 5.14, 5.74], [4.92, 7.18, 10.27], [9.06, 5.39, 5.52], [9.62, 10.15, 7.62], [3.95, 2.3, 0.43], [6.01, 7.77, 2.73], [1.33, 3.52, 9.88], [2.57, 2.67, 7.66], [10.76, 8.15, 0.01], [1.39, 10.62, 1.17], [6.62, 2.99, 2.8], [7.0, 5.8, 7.2], [0.33, 9.5, 6.13], [11.18, 2.99, 7.91], [3.25, 2.39, 3.04], [7.91, 0.06, 9.16], [8.1, 3.4, 0.74], [8.03, 7.86, 5.88], [7.48, 3.25, 5.26], [3.55, 6.19, 8.17]], "Si": [[7.11, 6.72, 3.03], [9.13, 8.81, 2.67], [2.5, 5.89, 6.94], [3.12, 3.05, 1.54], [10.58, 10.64, 6.44], [8.4, 10.0, 8.67], [10.33, 2.1, 6.89], [4.0, 1.1, 3.8], [0.56, 11.01, 11.26], [7.67, 6.25, 5.85], [0.69, 2.71, 11.17], [6.71, 2.21, 4.22], [2.75, 5.88, 0.93], [9.05, 3.55, 10.78], [1.33, 3.47, 8.24], [7.73, 1.57, 8.59], [6.87, 8.93, 6.4], [8.18, 10.89, 4.62], [8.97, 3.88, 4.9], [2.43, 9.82, 9.44], [9.7, 9.29, 11.31], [4.17, 5.84, 9.66], [4.14, 8.24, 11.3], [1.06, 8.43, 7.21], [7.77, 3.97, 2.2]]}}, "density": {"method": "The volume that VASP's r²SCAN+rVV10 gave after the learned potential's quench.", "known_error": "It was 4% from the measured density (root mean square) in 45 oxide glasses and dense films.", "g_per_cm3": 2.84}, "thermal_conductivity": {"method": "Calculated by the harmonic theory of Allen and Feldman, in r²SCAN+rVV10 without spin, by our plane-wave PAW DFT code. That relaxed the cell's atoms again at its volume, to 0.003 eV/Å, and found its force constants by perturbation theory, at 500 eV and Γ. They were interpolated to 4×4×4 wavevectors, with the long-ranged forces of the Born charges. A mode's diffusivity sums its couplings to the others by the heat flux, and we gave that sum's delta function a Gaussian's standard deviation of 1.3 meV, which is four spacings of the lower half of the modes. The modes have Bose–Einstein statistics, and the structure is frozen at every temperature. Anharmonicity, the long free paths of sound waves, any electrons' heat and a film's interfaces are left out.", "known_error": "It usually reads low, and it failed its check on films. For about 55 bulk oxide glasses at room temperature, it gave a median 0.8 of the measured value, and 0.65 to 1.1 for eight in ten. About a quarter of those were measured as diffusivities, which we multiplied by our own heat capacities. For 19 oxide and nitride films the median was 0.8 too, but that range was 0.5 to 1.6, and it predicted the changes between one laboratory's films no better than assuming none. In–Zn and In–Ga–Zn oxides read 0.45 to 0.75, and no oxide of Hf or Zr could be checked. Other temperatures are nearly unchecked, and the cold values can be much lower still, as Si₃N₄'s was at 100 K.", "at_300_k_w_per_m_k": 0.655, "along_x_y_and_z_at_300_k_w_per_m_k": [0.482, 0.83, 0.652], "by_temperature_w_per_m_k": {"100 K": 0.361, "150 K": 0.476, "200 K": 0.554, "250 K": 0.611, "300 K": 0.655, "400 K": 0.715, "500 K": 0.754, "600 K": 0.78}}, "dielectric_response": {"method": "Perturbation theory in r²SCAN+rVV10 by our DFT code, on a shifted 2×2×2 mesh, with the ions' part from the harmonic modes at Γ. One soft mode can dominate that part in a cell.", "known_error": "These weren't themselves checked against measurements. In 356 oxide cells both constants were a median 2% above those of a method in VASP, whose static constant erred by about 25% against measured oxides. That one was 1.6 to 1.8 times too high for five of nine films with much La or Zr, and only 0.4 to 0.6 of the four highest measured constants, those of Nb₂O₅, SrTa₂O₆, LaLuO₃ and a bismuth borate.", "electronic_dielectric_constant": 2.34, "static_dielectric_constant": 6.34, "mean_born_charges_e": {"Ba": 2.53, "Na": 1.08, "O": -1.65, "Si": 3.05}}, "run_times": ["r²SCAN+rVV10 relaxation, perturbation theory with a field and Allen–Feldman sums in our DFT code (97 atoms): 477 s on 16 vCPUs (AMD EPYC)."]}